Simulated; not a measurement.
{"formula": "Ag3SbSe3", "space_group": "P2_1/c", "property": "electric field gradients and quadrupole couplings", "method": {"name": "r²SCAN", "program": "dft", "known_error": "In our tests on 74 crystals, 83 quadrupole couplings of various elements lay typically 10% from the measured ones, and within 25% four times in five, though small ones can be far off."}, "notes": ["The gradients are for atoms at rest. Vzz is the tensor's principal value of largest size. A coupling is the size of eQVzz/h, for the isotope's tabulated quadrupole moment Q (Stone, IAEA, INDC(NDS)-0833, 2021). A site's number counts its element's sites in the structure's order.", "Spin–orbit coupling is left out, which can move the gradients at and beside Sb. In our tests it moved some heavy elements' by next to nothing, and Bi's in Bi₂Se₃ by over half.", "The remaining notes are on the crystal's structure and ground state.", "r²SCAN puts Cu's and Ag's filled d levels too high, so such a compound's gap is typically 0.6 to 1.1 eV too narrow, and can close."], "caution": "The crystal's structure or ground state is in some doubt; see the notes after the results.", "values": {"sites": {"Ag1": {"Vzz_1e21_V_per_m2": -13.3, "asymmetry": 0.27}, "Ag2": {"Vzz_1e21_V_per_m2": -9.53, "asymmetry": 0.68}, "Ag3": {"Vzz_1e21_V_per_m2": 13.4, "asymmetry": 0.51}, "Sb": {"Vzz_1e21_V_per_m2": -21.6, "asymmetry": 0.26, "Vzz_axis": "at 60° to its shortest bond (to Se)", "isotope": "121Sb", "quadrupole_coupling_size_MHz": 284, "highest_NQR_line_MHz": 84.1}, "Se1": {"Vzz_1e21_V_per_m2": 16.6, "asymmetry": 0.16}, "Se2": {"Vzz_1e21_V_per_m2": 23.9, "asymmetry": 0.39}, "Se3": {"Vzz_1e21_V_per_m2": 22.6, "asymmetry": 0.63}}}, "structure": {"cell": {"a": 7.09, "b": 16.669, "c": 6.519, "beta": 116.44}, "sites": [["Ag", "4e", 0.0325, 0.2401, 0.2999], ["Ag", "4e", 0.0862, 0.6101, 0.5432], ["Ag", "4e", 0.4054, 0.1883, 0.1952], ["Sb", "4e", 0.2984, 0.0521, 0.6734], ["Se", "4e", 0.0515, 0.6363, 0.9592], ["Se", "4e", 0.2726, 0.0511, 0.2589], ["Se", "4e", 0.4539, 0.6716, 0.6299]], "relaxed_in": "r²SCAN", "starting_structure": "a guess, made by putting other elements into another crystal's structure, and relaxing or resizing it with learned potentials"}, "ground_state": {"method": "r²SCAN", "program": "dft", "energy_above_hull_meV_per_atom": 0, "magnetic_order": "none"}, "notes_on_the_results": {"notes": ["By Löwdin's projections, Sb's p orbital along the axis of Vzz holds 1.03 electrons, and the two across it 0.78 each on average. These counts move charge from anions to cations, so they compare only between sites with like neighbours, and to about 0.03 electron. In our tests such counts followed large changes of a gradient, but not always those of about 10%.", "The remaining notes are on the crystal's structure and ground state.", "Learned potentials relaxed some other structures of this formula and put them higher, and DFT didn't calculate them, so one may still be lower."]}, "run_times": {"this_property": ["r²SCAN single point with electric field gradients (28 atoms, 72 k-points): 29 s on 16 vCPUs (AMD EPYC).", "r²SCAN single point (28 atoms, 72 k-points): 44 s on 16 vCPUs (AMD EPYC).", "Together these used 19 vCPU-minutes."]}}